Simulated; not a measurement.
{"series": "Loss of L from MoO2Cl2L as a neutral molecule, in the gas", "what_changes": "the ligand L", "about": "These values are gathered from the members' own records, and the series may have further members that aren't given here. A pair of members is compared in the methods that have both. The methods disagree on it if two put it in opposite orders, each by more than any stated margin, and it's otherwise too close to tell if one is within that margin. Signs are counted likewise. A percentage is null where the mean size is within the margin. Agreement between methods doesn't show that they're right.", "quantities": [{"quantity": "the reaction's enthalpy at 298 K, in kJ/mol", "methods_and_checks": ["Single points, in Gaussian bases, on PBE0-D3(BJ) structures, with shared vibrational and spin–orbit terms. CCSD(T) is in a triple-zeta basis, with MP2's correction to quadruple zeta. A member may never have been made. The check that follows covers only the members that are marked as within it. On 25 measured binding enthalpies of neutral ligands (mostly CO on transition metals, and amines and ethers on group 13), ωB97M-V is off by a mean of 13 kJ/mol (12%), and misses the marks that were set beforehand."], "members": [{"member": "MoO2Cl2(C2H4) (L = C2H4, ethylene)", "note": "It's within the check. In the lowest form found, C2H4 is only loosely held, over 1.3 times the sum of the covalent radii from the centre.", "ωB97M-V": 10.5, "PBE0-D3(BJ)": 11.4, "r²SCAN-D4": 9.7, "ωB97M(2)": 10.6, "CCSD(T)": 10.8}, {"member": "MoO2Cl2(CO) (L = CO, carbonyl)", "note": "It's within the check. In the lowest form found, CO is only loosely held, over 1.3 times the sum of the covalent radii from the centre.", "ωB97M-V": 5.9, "PBE0-D3(BJ)": 7.3, "r²SCAN-D4": 5.3, "ωB97M(2)": 6.7, "CCSD(T)": 5.2}, {"member": "MoO2Cl2(PH3) (L = PH3, phosphine)", "note": "It's within the check.", "ωB97M-V": 16.5, "PBE0-D3(BJ)": 26.0, "r²SCAN-D4": 19.2, "ωB97M(2)": 22.4, "CCSD(T)": 22.5}, {"member": "MoO2Cl2(PMe3) (L = PMe3, trimethylphosphine)", "note": "It's within the check.", "ωB97M-V": 96.0, "PBE0-D3(BJ)": 106.7, "r²SCAN-D4": 97.2, "ωB97M(2)": 99.9, "CCSD(T)": 101.3}, {"member": "MoO2Cl2(AsH3) (L = AsH3, arsine)", "note": "It's within the check.", "ωB97M-V": 7.8, "PBE0-D3(BJ)": 11.7, "r²SCAN-D4": 6.2, "ωB97M(2)": 12.9, "CCSD(T)": 10.5}, {"member": "MoO2Cl2(NH3) (L = NH3, ammine)", "note": "It's within the check.", "ωB97M-V": 66.0, "PBE0-D3(BJ)": 66.6, "r²SCAN-D4": 66.1, "ωB97M(2)": 67.1, "CCSD(T)": 68.0}, {"member": "MoO2Cl2(NH2Me) (L = NH2Me, methylamine)", "note": "It's within the check.", "ωB97M-V": 85.1, "PBE0-D3(BJ)": 85.0, "r²SCAN-D4": 85.0, "ωB97M(2)": 88.3, "CCSD(T)": 90.6}, {"member": "MoO2Cl2(NHMe2) (L = NHMe2, dimethylamine)", "note": "It's within the check.", "ωB97M-V": 90.5, "PBE0-D3(BJ)": 88.5, "r²SCAN-D4": 88.6, "ωB97M(2)": 95.8, "CCSD(T)": 99.4}, {"member": "MoO2Cl2(NMe3) (L = NMe3, trimethylamine)", "note": "It's within the check.", "ωB97M-V": 85.2, "PBE0-D3(BJ)": 81.5, "r²SCAN-D4": 82.1, "ωB97M(2)": 92.2, "CCSD(T)": 96.7}, {"member": "MoO2Cl2(py) (L = py, pyridine)", "note": "It's within the check.", "ωB97M-V": 74.5, "PBE0-D3(BJ)": 75.0, "r²SCAN-D4": 75.3, "ωB97M(2)": 79.8, "CCSD(T)": 81.6}, {"member": "MoO2Cl2(NCMe) (L = NCMe, acetonitrile)", "note": "It's within the check. ", "ωB97M-V": 33.8, "PBE0-D3(BJ)": 32.4, "r²SCAN-D4": 32.5, "ωB97M(2)": 38.1, "CCSD(T)": 37.2}, {"member": "MoO2Cl2(OH2) (L = OH2, aqua)", "note": "It's within the check.", "ωB97M-V": 35.2, "PBE0-D3(BJ)": 30.0, "r²SCAN-D4": 33.0, "ωB97M(2)": 37.3, "CCSD(T)": 35.6}, {"member": "MoO2Cl2(OMe2) (L = OMe2, dimethyl ether)", "note": "It's within the check.", "ωB97M-V": 45.9, "PBE0-D3(BJ)": 38.8, "r²SCAN-D4": 41.3, "ωB97M(2)": 49.5, "CCSD(T)": 50.6}, {"member": "MoO2Cl2(thf) (L = thf, tetrahydrofuran)", "note": "It's within the check.", "ωB97M-V": 53.8, "PBE0-D3(BJ)": 46.8, "r²SCAN-D4": 48.1, "ωB97M(2)": 58.2, "CCSD(T)": 59.5}, {"member": "MoO2Cl2(SMe2) (L = SMe2, dimethyl sulfide)", "note": "It's within the check.", "ωB97M-V": 53.5, "PBE0-D3(BJ)": 59.8, "r²SCAN-D4": 58.0, "ωB97M(2)": 58.6, "CCSD(T)": 58.8}], "agreement": {"margin": 4.0, "all methods": {"on_each_member's_sign": {"agree": 15, "disagree": 0}, "on_each_pair's_order": {"agree": 95, "disagree": 0, "too_close_to_tell": 10}}, "PBE0-D3(BJ) against ωB97M-V": {"on_each_member's_sign": {"agree": 15, "disagree": 0}, "on_each_pair's_order": {"agree": 98, "disagree": 0, "too_close_to_tell": 7}, "mean_difference": 0.487, "mean_absolute_difference_as_percent_of_the_mean_size": 7.9, "mean_absolute_difference_in_changes_between_members_as_percent_of_their_mean_size": 16.6}, "r²SCAN-D4 against ωB97M-V": {"on_each_member's_sign": {"agree": 15, "disagree": 0}, "on_each_pair's_order": {"agree": 99, "disagree": 0, "too_close_to_tell": 6}, "mean_difference": -0.84, "mean_absolute_difference_as_percent_of_the_mean_size": 4.1, "mean_absolute_difference_in_changes_between_members_as_percent_of_their_mean_size": 8.1}, "ωB97M(2) against ωB97M-V": {"on_each_member's_sign": {"agree": 15, "disagree": 0}, "on_each_pair's_order": {"agree": 98, "disagree": 0, "too_close_to_tell": 7}, "mean_difference": 3.81, "mean_absolute_difference_as_percent_of_the_mean_size": 7.5, "mean_absolute_difference_in_changes_between_members_as_percent_of_their_mean_size": 6.2}, "CCSD(T) against ωB97M-V": {"on_each_member's_sign": {"agree": 15, "disagree": 0}, "on_each_pair's_order": {"agree": 98, "disagree": 0, "too_close_to_tell": 7}, "mean_difference": 4.54, "mean_absolute_difference_as_percent_of_the_mean_size": 9.1, "mean_absolute_difference_in_changes_between_members_as_percent_of_their_mean_size": 10.2}}}, {"quantity": "the length of the bond that breaks, in Å", "methods_and_checks": ["Relaxed in PBE0-D3(BJ), in the DFT code. On 33 measured gas-phase bond lengths, PBE0-D3(BJ) is off by a mean of 0.009 Å (0.5%), and passes the marks that were set beforehand."], "members": [{"member": "MoO2Cl2(PH3) (L = PH3, phosphine)", "PBE0-D3(BJ)": 2.624}, {"member": "MoO2Cl2(PMe3) (L = PMe3, trimethylphosphine)", "PBE0-D3(BJ)": 2.555}, {"member": "MoO2Cl2(AsH3) (L = AsH3, arsine)", "PBE0-D3(BJ)": 3.167}, {"member": "MoO2Cl2(NH3) (L = NH3, ammine)", "PBE0-D3(BJ)": 2.296}, {"member": "MoO2Cl2(NH2Me) (L = NH2Me, methylamine)", "PBE0-D3(BJ)": 2.285}, {"member": "MoO2Cl2(NHMe2) (L = NHMe2, dimethylamine)", "PBE0-D3(BJ)": 2.31}, {"member": "MoO2Cl2(NMe3) (L = NMe3, trimethylamine)", "PBE0-D3(BJ)": 2.369}, {"member": "MoO2Cl2(py) (L = py, pyridine)", "PBE0-D3(BJ)": 2.301}, {"member": "MoO2Cl2(NCMe) (L = NCMe, acetonitrile)", "PBE0-D3(BJ)": 2.466}, {"member": "MoO2Cl2(OH2) (L = OH2, aqua)", "PBE0-D3(BJ)": 2.439}, {"member": "MoO2Cl2(OMe2) (L = OMe2, dimethyl ether)", "PBE0-D3(BJ)": 2.488}, {"member": "MoO2Cl2(thf) (L = thf, tetrahydrofuran)", "PBE0-D3(BJ)": 2.408}, {"member": "MoO2Cl2(SMe2) (L = SMe2, dimethyl sulfide)", "PBE0-D3(BJ)": 2.644}]}]}